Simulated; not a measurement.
{"formula": "La2ScGa2", "space_group": "C2/m", "property": "plasma frequency and Fermi velocity", "method": {"name": "r²SCAN", "program": "The DFT code and BoltzTraP2 26.3.1", "known_error": "In our tests on 28 metals, its plasma frequencies missed the measured ones by 13% in the median and were mostly too high, most of all in the magnets Fe and FeSn, at 1.7 and 2.6 times the measured."}, "notes": ["BoltzTraP2 interpolated the bands from 574 irreducible k-points. The sums over the Fermi surface are at 300 K, without spin–orbit coupling. The plasma frequency is Drude's, unscreened. All electrons are taken to have one mean free path λ, which isn't calculated. Correlations that make electrons heavier are left out.", "These are the figures of the magnetic order that is given, and can change much with that order.", "The remaining notes are on the crystal's structure and ground state.", "r²SCAN can give a metal moments that are too large, or that the real one lacks, and can choose the wrong order."], "values": {"plasma_frequency_eV": 1.47, "rms_fermi_velocity_1e5_m_per_s": 1.93, "resistivity_times_mean_free_path_1e-16_ohm_m2": 47.3, "lowest_plasma_frequency_eV": 1.23, "highest_plasma_frequency_eV": 1.77, "resistivity_times_mean_free_path_along_best_axis_1e-16_ohm_m2": 32.9, "resistivity_times_mean_free_path_along_worst_axis_1e-16_ohm_m2": 64.6, "spin_polarisation_of_current_percent": 14}, "structure": {"cell": {"a": 12.229, "b": 4.546, "c": 11.29, "beta": 119.15}, "sites": [["La", "4i", 0.0133, 0, 0.1832], ["La", "4i", 0.1852, 0, 0.5978], ["Sc", "4i", 0.2769, 0, 0.1259], ["Ga", "4i", 0.374, 0, 0.939], ["Ga", "4i", 0.496, 0, 0.6125]], "relaxed_in": "r²SCAN", "starting_structure": "a calculated one from the Alexandria database"}, "ground_state": {"method": "r²SCAN", "program": "dft", "energy_above_hull_meV_per_atom": 32, "magnetic_order": "ferromagnetic"}, "notes_on_the_results": {"notes": ["The plasma frequency is 1.77 eV along b, 1.36 at 3° from [10−1] and 1.23 at 8° from [101], with a root mean square of 1.47.", "The resistivity times λ is 32.9 × 10⁻¹⁶ Ω m² along b, 56.8 at 9° from [10−1] and 64.6 at 4° from [101], with a harmonic mean of 47.3.", "The mean plasma frequency is 1.11 eV for the majority spin and 0.96 eV for the minority spin, which add in squares. In these sums the two spins have 0.37 and 0.24 states per eV and atom, with root-mean-square velocities of 1.88 and 2.00 × 10⁵ m/s. With one relaxation time, the current's spin polarisation is 14%, in favour of the majority spin."]}, "run_times": {"this_property": ["r²SCAN single point with band energies, 5 runs (10 atoms, 384 k-points, spin-polarised): from 53 s (bands at 85 k-points) to 80 s (bands at 320 k-points) on 16 vCPUs (AMD EPYC), summing to 5.4 min.", "BoltzTraP2, band interpolation and Boltzmann transport, 3 runs (10 atoms, 16 bands): from 3 s (85 irreducible k-points) to 5 s (574 irreducible k-points) on 4 vCPUs (AMD EPYC), summing to 11 s.", "Together these used 87 vCPU-minutes."]}}